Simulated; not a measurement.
{"formula": "CdZnTe2", "space_group": "P3m1", "property": "surface energy and band edges", "of": {"face": "(1 0 -1 2)", "terminations": ["Cd, with Te at 0.09 Å beneath it as cut", "Te, with Zn at 1.18 Å beneath it as cut"]}, "method": {"name": "r²SCAN+rVV10 on a slab", "program": "dft"}, "notes": ["The cut breaks 6.4 Zn–Te (2.64 to 2.69 Å) and 2.1 Cd–Te (2.79 Å) bonds per nm², for the two new faces together.", "The slab's two sides differ, so its energy and stress are their means, and any pair of numbers is in the order of the terminations.", "The slab is bare and stoichiometric. A learned potential (PET-OMat) chose its cut.", "The values leave out spin–orbit coupling.", "The remaining notes are on the crystal's structure and ground state.", "The gap in r²SCAN+rVV10 is typically 20 to 30% too narrow, by our tests.", "With spin–orbit coupling a gap in r²SCAN+rVV10 is usually too narrow, so it needn't be nearer the real one than the gap without."], "caution": "Some of these results are doubtful; see the notes after them.", "structure": {"cell": {"a": 4.434, "c": 7.355}, "sites": [["Cd", "1a", 0, 0, 0], ["Zn", "1b", "1/3", "2/3", 0.4924], ["Te", "1a", 0, 0, 0.3819], ["Te", "1b", "1/3", "2/3", 0.8508]], "relaxed_in": "r²SCAN+rVV10", "starting_structure": "a calculated one from the Alexandria database", "slab": {"atoms": 64, "thickness_A": 21.2, "surface_cell": {"a": 8.87, "b": 10.63, "gamma": 90.0}}}, "values": {"mean_surface_energy_J_per_m2": null, "ionisation_energy_eV": null, "electron_affinity_eV": null}, "ground_state": {"method": "r²SCAN+rVV10", "program": "dft", "energy_above_hull_meV_per_atom": 25, "magnetic_order": "none"}, "notes_on_the_results": {"notes": ["As cut, the slab has an electric field inside, from a polar cut or from charge that passes between its sides, and it wasn't relaxed. Another termination of this face needn't have one. Such a field tilts a slab's levels, and makes its energy depend on its thickness. So its figures are unreliable, and none is given as a value.", "The remaining notes are on the crystal's structure and ground state.", "Another structure of this formula, one from the Materials Project in space group I-42d, lies 22 meV per atom below the crystal."], "on_the_method": {"known_error": "None applies, since it gives no value."}}, "run_times": {"this_property": ["The learned potential PET-OMat, first guess at the structure, which DFT may not use (4 atoms): 12 s on 4 vCPUs (Intel Xeon).", "The learned potential PET-OMat, screening and relaxations of candidate slabs, 3 runs (at most 128 atoms): from 29 s (1 face) to 2.5 min (12 faces) on 16 vCPUs, summing to 3.8 min.", "r²SCAN+rVV10 relaxation in a fixed cell, 8 runs (cell with vacuum): from 20 s (16 atoms, 12 k-points, 6 steps) to 2.4 min (64 atoms, 9 k-points, 5 steps) on 16 vCPUs (AMD EPYC), summing to 9.1 min.", "r²SCAN+rVV10 single point, 17 runs: from 18 s (24 atoms, 15 k-points, cell with vacuum) to 5.8 min (64 atoms, 42 k-points, cell with vacuum) on 16 vCPUs (AMD EPYC), summing to 28 min.", "r²SCAN+rVV10 single point, 7 runs: from 9 s (4 atoms, 99 k-points) to 40 s (28 atoms, 4 k-points, cell with vacuum) on 4 vCPUs (AMD EPYC), summing to 2.5 min.", "r²SCAN+rVV10 single point with band energies, 4 runs (cell with vacuum): from 53 s (24 atoms, 15 k-points, bands at 26 k-points) to 3.4 min (64 atoms, 12 k-points, bands at 14 k-points) on 16 vCPUs (AMD EPYC), summing to 9.1 min.", "r²SCAN+rVV10 single point with band energies, 2 runs (4 atoms, bands at 1 k-point): 7 s (144 k-points) and 7 s (75 k-points) on 4 vCPUs (AMD EPYC).", "HSE06 single point (4 atoms, 144 k-points): 12 s on 16 vCPUs (AMD EPYC).", "HSE06 single point, 2 runs (cell with vacuum): 4.3 min (16 atoms, 6 k-points) and 16 min (28 atoms, 4 k-points) on 16 vCPUs (AMD EPYC).", "HSE06 single point, 2 runs (48 atoms, 4 k-points, cell with vacuum): 32 to 57 min each on 32 vCPUs (AMD EPYC).", "Together these used 66 vCPU-hours.", "These runs were for 5 cuts of its faces together."]}}